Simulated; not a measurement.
{"formula": "Ca3Ga2Sn2SiO12", "space_group": "I4_1/acd", "property": "spin–orbit splittings at the band edges", "method": {"name": "r²SCAN with spin–orbit coupling", "program": "dft", "known_error": "In our tests on 11 semiconductors with no atom heavier than tellurium, r²SCAN's split-off energies were typically 5% under the measured ones (in Carrier and Wei, arXiv:cond-mat/0403409), while its gaps are usually too narrow, and its spin splittings have had only one test against measurement (Sakano et al., arXiv:1205.3005)."}, "notes": ["The bands, and so the gap, were made self-consistent with spin–orbit coupling, with no atom moved.", "The crystal has an inversion, which with time reversal keeps every level twofold, so no band's spins are split.", "The remaining notes are on the crystal's structure and ground state.", "The gap in r²SCAN is typically 20 to 30% too narrow, by our tests."], "structure": {"origin_choice": 2, "cell": {"a": 12.539, "c": 12.344}, "sites": [["Ca", "8b", 0, 0.25, 0.125], ["Ca", "16e", 0.1243, 0, 0.25], ["Ga", "16e", 0.374, 0, 0.25], ["Sn", "16c", 0, 0, 0], ["Si", "8a", 0, 0.25, 0.375], ["O", "32g", 0.0293, 0.0565, 0.6518], ["O", "32g", 0.0459, 0.1575, 0.9569], ["O", "32g", 0.1513, 0.0268, 0.4484]], "relaxed_in": "r²SCAN", "starting_structure": "a calculated one from the Materials Project"}, "values": {"r²SCAN_gap_without_the_coupling_eV": 3.82, "r²SCAN_gap_with_the_coupling_eV": 3.82, "valence_top_at": "Γ", "conduction_bottom_at": "Γ", "valence_spin_splitting_meV": 0, "valence_spin_splitting_coefficient_α_eV_Å": 0, "conduction_spin_splitting_meV": 0, "conduction_spin_splitting_coefficient_α_eV_Å": 0}, "ground_state": {"method": "r²SCAN", "program": "dft", "energy_above_hull_meV_per_atom": 0, "magnetic_order": "none"}, "notes_on_the_results": {"notes": ["Without the coupling, neither edge is a threefold level that lies clear of the other bands, so no split-off energy is given."]}, "run_times": {"this_property": ["r²SCAN+SOC single point with band energies (80 atoms, 16 k-points, with a search for the band edges over many further k-points): 4.2 min on 16 vCPUs (Intel Xeon)."]}}